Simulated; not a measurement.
{"formula": "C6H5NO2S3", "space_group": "P2_1/c", "property": "spin–orbit splittings at the band edges", "method": {"name": "r²SCAN with spin–orbit coupling", "program": "dft", "known_error": "In our tests on 11 semiconductors with no atom heavier than tellurium, r²SCAN's split-off energies were typically 5% under the measured ones (in Carrier and Wei, arXiv:cond-mat/0403409), while its gaps are usually too narrow, and its spin splittings have had only one test against measurement (Sakano et al., arXiv:1205.3005)."}, "notes": ["The bands, and so the gap, were made self-consistent with spin–orbit coupling, with no atom moved.", "The crystal has an inversion, which with time reversal keeps every level twofold, so no band's spins are split.", "Coordinates of k are in the reciprocal axes of the conventional cell.", "The remaining notes are on the crystal's structure and ground state.", "In a crystal of molecules, the gap in r²SCAN+rVV10 was typically 35 to 45% narrower than by G₀W₀ in our tests."], "structure": {"cell": {"a": 8.424, "b": 8.945, "c": 11.424, "beta": 110.19}, "sites": [["C", "4e", 0.0097, 0.1683, 0.3794], ["C", "4e", 0.1616, 0.2211, 0.0849], ["C", "4e", 0.1919, 0.5591, 0.9057], ["C", "4e", 0.2366, 0.033, 0.5066], ["C", "4e", 0.2763, 0.0979, 0.0691], ["C", "4e", 0.4307, 0.6975, 0.0769], ["H", "4e", 0.0356, 0.1776, 0.0712], ["H", "4e", 0.2118, 0.2287, 0.6775], ["H", "4e", 0.2313, 0.0558, 0.9736], ["H", "4e", 0.2767, 0.0053, 0.1314], ["H", "4e", 0.4058, 0.1376, 0.0908], ["O", "4e", 0.0932, 0.73, 0.654], ["O", "4e", 0.4617, 0.2151, 0.8653], ["N", "4e", 0.1372, 0.1588, 0.4931], ["S", "4e", 0.018, 0.0102, 0.2866], ["S", "4e", 0.2976, 0.727, 0.9191], ["S", "4e", 0.3968, 0.5221, 0.1405]], "relaxed_in": "r²SCAN+rVV10", "starting_structure": "a measured one from the Crystallography Open Database"}, "values": {"r²SCAN_gap_without_the_coupling_eV": 2.93, "r²SCAN_gap_with_the_coupling_eV": 2.93, "valence_top_at": "near k = (0.04, 0, −0.25)", "conduction_bottom_at": "zone-boundary point k = (0.5, 0, 0)", "valence_spin_splitting_meV": 0, "valence_spin_splitting_coefficient_α_eV_Å": 0, "conduction_spin_splitting_meV": 0, "conduction_spin_splitting_coefficient_α_eV_Å": 0}, "ground_state": {"method": "r²SCAN+rVV10", "program": "dft", "energy_above_hull_meV_per_atom": 235, "magnetic_order": "none"}, "notes_on_the_results": {"notes": ["Without the coupling, neither edge is a threefold level that lies clear of the other bands, so no split-off energy is given."]}, "run_times": {"this_property": ["r²SCAN single point, 2 runs (68 atoms): 8 s (18 k-points) and 53 s (60 k-points) on 16 vCPUs.", "r²SCAN single point with band energies, 2 runs (68 atoms, 18 k-points): 30 s (bands at 63 k-points) and 52 s (bands at 30 k-points) on 16 vCPUs.", "r²SCAN+SOC single point with band energies (68 atoms, 18 k-points, with a search for the band edges over many further k-points): 35 s on 16 vCPUs (AMD EPYC).", "Together these used 47 vCPU-minutes."]}}